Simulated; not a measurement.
{"series": "Ions by the loss of L from Co(CO)2(NO)L (L neutral), in the gas", "what_changes": "the ligand L", "about": "These values are gathered from the members' own records, and the series may have further members that aren't given here. A pair of members is compared in the methods that have both. The methods disagree on it if two put it in opposite orders, each by more than any stated margin, and it's otherwise too close to tell if one is within that margin. Signs are counted likewise. A percentage is null where the mean size is within the margin. Agreement between methods doesn't show that they're right.", "quantities": [{"quantity": "the threshold at 0 K of dissociative ionisation, in eV", "methods_and_checks": ["A threshold is the least energy that an electron has to bring for the parts at rest, with no barrier or resonance calculated, and a negative one means that the step gives out energy. Single points in PySCF, in a triple-zeta basis with diffuse functions (quadruple zeta for CCSD(T)), on ωB97X-D3(BJ) structures, with a shared spin–orbit shift and, unless the value is vertical, zero-point energy. A member may never have been made. Each ion has the lowest form that any start reached. Other isomers weren't searched for, and may lie lower. The check that follows covers only the members that are marked as within it. On 16 measured thresholds of dissociative ionisation (of halomethanes, three hydrides and three carbonyls), ωB97M-V is off by a mean of 0.25 eV (2.1%), which passes the limit of 3% that was set beforehand, as do its trends."], "members": [{"member": "e⁻ + Co(vtms)(CO)2(NO) → Co(CO)2(NO)⁺ + SiMe3(vinyl) + 2 e⁻ (L = vtms, vinyltrimethylsilane)", "note": "ωB97M-V lies 0.36 eV outside the other functionals' range for this value, so the main value is unsure. In smaller compounds of transition metals where it did so, CCSD(T) usually lay towards the others. In ωB97M-V, Co(vtms)(CO)2(NO) is a mixture of spins (⟨S²⟩ is 0.91, against 0.00 for a pure singlet), and no energy is corrected for that. Its own record has more doubts.", "ωB97M-V": 8.31, "PBE0-D3(BJ)": 8.72, "r²SCAN-D4": 9.6, "B2GP-PLYP-D3(BJ)": 8.67}, {"member": "e⁻ + Co(C2Me2)(CO)2(NO) → Co(CO)2(NO)⁺ + MeC≡CMe + 2 e⁻ (L = C2Me2, 2-butyne)", "note": "ωB97M-V lies 0.35 eV outside the other functionals' range for this value, so the main value is unsure. In smaller compounds of transition metals where it did so, CCSD(T) usually lay towards the others. In ωB97M-V, Co(C2Me2)(CO)2(NO) is a mixture of spins (⟨S²⟩ is 0.96, against 0.00 for a pure singlet), and no energy is corrected for that. Its own record has more doubts.", "ωB97M-V": 8.09, "PBE0-D3(BJ)": 8.51, "r²SCAN-D4": 9.36, "B2GP-PLYP-D3(BJ)": 8.44}, {"member": "e⁻ + Co(CO)2(NO)(N2) → Co(CO)2(NO)⁺ + N2 + 2 e⁻ (L = N2, dinitrogen)", "note": "In ωB97M-V, Co(CO)2(NO)(N2) is a mixture of spins (⟨S²⟩ is 1.02, against 0.00 for a pure singlet), and no energy is corrected for that. In ωB97M-V, Co(CO)2(NO)⁺ is a mixture of spins (⟨S²⟩ is 1.47, against 0.75 for a pure doublet), and no energy is corrected for that.", "ωB97M-V": 7.72, "PBE0-D3(BJ)": 8.14, "r²SCAN-D4": 8.93, "B2GP-PLYP-D3(BJ)": 7.98}, {"member": "e⁻ + Co(CO)2(NO)(CNMe) → Co(CO)2(NO)⁺ + CNMe + 2 e⁻ (L = CNMe, methyl isocyanide)", "note": "ωB97M-V lies 0.45 eV outside the other functionals' range for this value, so the main value is unsure. In smaller compounds of transition metals where it did so, CCSD(T) usually lay towards the others. In ωB97M-V, Co(CO)2(NO)(CNMe) is a mixture of spins (⟨S²⟩ is 0.87, against 0.00 for a pure singlet), and no energy is corrected for that. Its own record has more doubts.", "ωB97M-V": 8.66, "PBE0-D3(BJ)": 9.18, "r²SCAN-D4": 10.1, "B2GP-PLYP-D3(BJ)": 9.11}, {"member": "e⁻ + Co(CO)2(NO)(PH3) → Co(CO)2(NO)⁺ + PH3 + 2 e⁻ (L = PH3, phosphine)", "note": "ωB97M-V is 0.91 eV from CCSD(T) for this value, so the main value is unsure. CCSD(T) is unsure, since its triples move it by 1.01 eV for this value. Its own record has more doubts.", "ωB97M-V": 8.33, "PBE0-D3(BJ)": 8.81, "r²SCAN-D4": 9.68, "B2GP-PLYP-D3(BJ)": 8.76, "CCSD(T)": 9.24}, {"member": "e⁻ + Co(CO)2(NO)(PMe3) → Co(CO)2(NO)⁺ + PMe3 + 2 e⁻ (L = PMe3, trimethylphosphine)", "note": "ωB97M-V lies 0.50 eV outside the other functionals' range for this value, so the main value is unsure. In smaller compounds of transition metals where it did so, CCSD(T) usually lay towards the others. In ωB97M-V, Co(CO)2(NO)(PMe3) is a mixture of spins (⟨S²⟩ is 0.77, against 0.00 for a pure singlet), and no energy is corrected for that. Its own record has more doubts.", "ωB97M-V": 8.84, "PBE0-D3(BJ)": 9.37, "r²SCAN-D4": 10.31, "B2GP-PLYP-D3(BJ)": 9.34}, {"member": "e⁻ + Co(CO)2(NO)(NH3) → Co(CO)2(NO)⁺ + NH3 + 2 e⁻ (L = NH3, ammine)", "note": "ωB97M-V is 0.65 eV from CCSD(T) for this value, so the main value is unsure. CCSD(T) is unsure, since its triples move it by 0.76 eV for this value. Its own record has more doubts.", "ωB97M-V": 8.18, "PBE0-D3(BJ)": 8.54, "r²SCAN-D4": 9.21, "B2GP-PLYP-D3(BJ)": 8.34, "CCSD(T)": 8.83}, {"member": "e⁻ + Co(CO)2(NO)(NMe3) → Co(CO)2(NO)⁺ + NMe3 + 2 e⁻ (L = NMe3, trimethylamine)", "note": "In ωB97M-V, Co(CO)2(NO)(NMe3) is a mixture of spins (⟨S²⟩ is 1.14, against 0.00 for a pure singlet), and no energy is corrected for that. In ωB97M-V, Co(CO)2(NO)⁺ is a mixture of spins (⟨S²⟩ is 1.47, against 0.75 for a pure doublet), and no energy is corrected for that.", "ωB97M-V": 8.36, "PBE0-D3(BJ)": 8.67, "r²SCAN-D4": 9.39, "B2GP-PLYP-D3(BJ)": 8.55}, {"member": "e⁻ + Co(CO)2(NO)(py) → Co(CO)2(NO)⁺ + pyridine + 2 e⁻ (L = py, pyridine)", "note": "In ωB97M-V, Co(CO)2(NO)(py) is a mixture of spins (⟨S²⟩ is 1.14, against 0.00 for a pure singlet), and no energy is corrected for that. In ωB97M-V, Co(CO)2(NO)⁺ is a mixture of spins (⟨S²⟩ is 1.47, against 0.75 for a pure doublet), and no energy is corrected for that.", "ωB97M-V": 8.33, "PBE0-D3(BJ)": 8.69, "r²SCAN-D4": 9.4, "B2GP-PLYP-D3(BJ)": 8.52}, {"member": "e⁻ + Co(CO)2(NO)(NCMe) → Co(CO)2(NO)⁺ + MeCN + 2 e⁻ (L = NCMe, acetonitrile)", "note": "In ωB97M-V, Co(CO)2(NO)(NCMe) is a mixture of spins (⟨S²⟩ is 1.09, against 0.00 for a pure singlet), and no energy is corrected for that. In ωB97M-V, Co(CO)2(NO)⁺ is a mixture of spins (⟨S²⟩ is 1.47, against 0.75 for a pure doublet), and no energy is corrected for that.", "ωB97M-V": 8.14, "PBE0-D3(BJ)": 8.54, "r²SCAN-D4": 9.27, "B2GP-PLYP-D3(BJ)": 8.39}, {"member": "e⁻ + Co(CO)2(NO)(OH2) → Co(CO)2(NO)⁺ + H2O + 2 e⁻ (L = OH2, aqua)", "note": "ωB97M-V is 0.50 eV from CCSD(T) for this value, so the main value is unsure. CCSD(T) is unsure, since its triples move it by 0.64 eV for this value. Its own record has more doubts.", "ωB97M-V": 7.8, "PBE0-D3(BJ)": 8.09, "r²SCAN-D4": 8.71, "B2GP-PLYP-D3(BJ)": 7.86, "CCSD(T)": 8.3}, {"member": "e⁻ + Co(CO)2(NO)(thf) → Co(CO)2(NO)⁺ + THF + 2 e⁻ (L = thf, tetrahydrofuran)", "note": "In ωB97M-V, Co(CO)2(NO)(thf) is a mixture of spins (⟨S²⟩ is 1.19, against 0.00 for a pure singlet), and no energy is corrected for that. In ωB97M-V, Co(CO)2(NO)⁺ is a mixture of spins (⟨S²⟩ is 1.47, against 0.75 for a pure doublet), and no energy is corrected for that.", "ωB97M-V": 8.02, "PBE0-D3(BJ)": 8.3, "r²SCAN-D4": 8.96, "B2GP-PLYP-D3(BJ)": 8.13}, {"member": "e⁻ + Co(CO)2(NO)(SMe2) → Co(CO)2(NO)⁺ + Me2S + 2 e⁻ (L = SMe2, dimethyl sulfide)", "note": "ωB97M-V lies 0.30 eV outside the other functionals' range for this value, so the main value is unsure. In smaller compounds of transition metals where it did so, CCSD(T) usually lay towards the others. In ωB97M-V, Co(CO)2(NO)(SMe2) is a mixture of spins (⟨S²⟩ is 1.04, against 0.00 for a pure singlet), and no energy is corrected for that. Its own record has more doubts.", "ωB97M-V": 8.32, "PBE0-D3(BJ)": 8.73, "r²SCAN-D4": 9.49, "B2GP-PLYP-D3(BJ)": 8.62}], "agreement": {"margin": 0.05, "all methods": {"on_each_member's_sign": {"agree": 13, "disagree": 0}, "on_each_pair's_order": {"agree": 61, "disagree": 2, "too_close_to_tell": 15}}, "PBE0-D3(BJ) against ωB97M-V": {"on_each_member's_sign": {"agree": 13, "disagree": 0}, "on_each_pair's_order": {"agree": 64, "disagree": 0, "too_close_to_tell": 14}, "mean_difference": 0.399, "mean_absolute_difference_as_percent_of_the_mean_size": 4.8, "mean_absolute_difference_in_changes_between_members_as_percent_of_their_mean_size": 26.7}, "r²SCAN-D4 against ωB97M-V": {"on_each_member's_sign": {"agree": 13, "disagree": 0}, "on_each_pair's_order": {"agree": 61, "disagree": 2, "too_close_to_tell": 15}, "mean_difference": 1.18, "mean_absolute_difference_as_percent_of_the_mean_size": 14.3, "mean_absolute_difference_in_changes_between_members_as_percent_of_their_mean_size": 61.7}, "B2GP-PLYP-D3(BJ) against ωB97M-V": {"on_each_member's_sign": {"agree": 13, "disagree": 0}, "on_each_pair's_order": {"agree": 64, "disagree": 2, "too_close_to_tell": 12}, "mean_difference": 0.278, "mean_absolute_difference_as_percent_of_the_mean_size": 3.4, "mean_absolute_difference_in_changes_between_members_as_percent_of_their_mean_size": 46.3}, "CCSD(T) against ωB97M-V": {"on_each_member's_sign": {"agree": 3, "disagree": 0}, "on_each_pair's_order": {"agree": 3, "disagree": 0}, "mean_difference": 0.687, "mean_absolute_difference_as_percent_of_the_mean_size": 8.5, "mean_absolute_difference_in_changes_between_members_as_percent_of_their_mean_size": 77.4}}}, {"quantity": "the threshold at 0 K of dissociative attachment, with the electron on what remains, in eV", "methods_and_checks": ["A threshold is the least energy that an electron has to bring for the parts at rest, with no barrier or resonance calculated, and a negative one means that the step gives out energy. Single points in PySCF, in a triple-zeta basis with diffuse functions (quadruple zeta for CCSD(T)), on ωB97X-D3(BJ) structures, with a shared spin–orbit shift and, unless the value is vertical, zero-point energy. A member may never have been made. Each ion has the lowest form that any start reached. Other isomers weren't searched for, and may lie lower. Thresholds of attachment aren't checked against measurements."], "members": [{"member": "e⁻ + Co(vtms)(CO)2(NO) → Co(CO)2(NO)⁻ + SiMe3(vinyl) (L = vtms, vinyltrimethylsilane)", "note": "In ωB97M-V, Co(vtms)(CO)2(NO) is a mixture of spins (⟨S²⟩ is 0.91, against 0.00 for a pure singlet), and no energy is corrected for that. In ωB97M-V, Co(CO)2(NO)⁻ is a mixture of spins (⟨S²⟩ is 1.39, against 0.75 for a pure doublet), and no energy is corrected for that.", "ωB97M-V": -0.51, "PBE0-D3(BJ)": -0.61, "r²SCAN-D4": -0.55, "B2GP-PLYP-D3(BJ)": -0.3}, {"member": "e⁻ + Co(C2Me2)(CO)2(NO) → Co(CO)2(NO)⁻ + MeC≡CMe (L = C2Me2, 2-butyne)", "note": "In ωB97M-V, Co(C2Me2)(CO)2(NO) is a mixture of spins (⟨S²⟩ is 0.96, against 0.00 for a pure singlet), and no energy is corrected for that. In ωB97M-V, Co(CO)2(NO)⁻ is a mixture of spins (⟨S²⟩ is 1.39, against 0.75 for a pure doublet), and no energy is corrected for that.", "ωB97M-V": -0.73, "PBE0-D3(BJ)": -0.83, "r²SCAN-D4": -0.78, "B2GP-PLYP-D3(BJ)": -0.53}, {"member": "e⁻ + Co(CO)2(NO)(N2) → Co(CO)2(NO)⁻ + N2 (L = N2, dinitrogen)", "note": "In ωB97M-V, Co(CO)2(NO)(N2) is a mixture of spins (⟨S²⟩ is 1.02, against 0.00 for a pure singlet), and no energy is corrected for that. In ωB97M-V, Co(CO)2(NO)⁻ is a mixture of spins (⟨S²⟩ is 1.39, against 0.75 for a pure doublet), and no energy is corrected for that.", "ωB97M-V": -1.1, "PBE0-D3(BJ)": -1.19, "r²SCAN-D4": -1.22, "B2GP-PLYP-D3(BJ)": -0.99}, {"member": "e⁻ + Co(CO)2(NO)(CNMe) → Co(CO)2(NO)⁻ + CNMe (L = CNMe, methyl isocyanide)", "note": "In ωB97M-V, Co(CO)2(NO)(CNMe) is a mixture of spins (⟨S²⟩ is 0.87, against 0.00 for a pure singlet), and no energy is corrected for that. In ωB97M-V, Co(CO)2(NO)⁻ is a mixture of spins (⟨S²⟩ is 1.39, against 0.75 for a pure doublet), and no energy is corrected for that.", "ωB97M-V": -0.16, "PBE0-D3(BJ)": -0.16, "r²SCAN-D4": -0.05, "B2GP-PLYP-D3(BJ)": 0.14}, {"member": "e⁻ + Co(CO)2(NO)(PH3) → Co(CO)2(NO)⁻ + PH3 (L = PH3, phosphine)", "note": "In ωB97M-V, Co(CO)2(NO)(PH3) is a mixture of spins (⟨S²⟩ is 0.82, against 0.00 for a pure singlet), and no energy is corrected for that. In ωB97M-V, Co(CO)2(NO)⁻ is a mixture of spins (⟨S²⟩ is 1.39, against 0.75 for a pure doublet), and no energy is corrected for that.", "ωB97M-V": -0.49, "PBE0-D3(BJ)": -0.52, "r²SCAN-D4": -0.47, "B2GP-PLYP-D3(BJ)": -0.21, "CCSD(T)": -0.29}, {"member": "e⁻ + Co(CO)2(NO)(PMe3) → Co(CO)2(NO)⁻ + PMe3 (L = PMe3, trimethylphosphine)", "note": "In ωB97M-V, Co(CO)2(NO)(PMe3) is a mixture of spins (⟨S²⟩ is 0.77, against 0.00 for a pure singlet), and no energy is corrected for that. In ωB97M-V, Co(CO)2(NO)⁻ is a mixture of spins (⟨S²⟩ is 1.39, against 0.75 for a pure doublet), and no energy is corrected for that.", "ωB97M-V": 0.02, "PBE0-D3(BJ)": 0.04, "r²SCAN-D4": 0.16, "B2GP-PLYP-D3(BJ)": 0.37}, {"member": "e⁻ + Co(CO)2(NO)(NH3) → Co(CO)2(NO)⁻ + NH3 (L = NH3, ammine)", "note": "In ωB97M-V, Co(CO)2(NO)(NH3) is a mixture of spins (⟨S²⟩ is 1.12, against 0.00 for a pure singlet), and no energy is corrected for that. In ωB97M-V, Co(CO)2(NO)⁻ is a mixture of spins (⟨S²⟩ is 1.39, against 0.75 for a pure doublet), and no energy is corrected for that.", "ωB97M-V": -0.64, "PBE0-D3(BJ)": -0.8, "r²SCAN-D4": -0.93, "B2GP-PLYP-D3(BJ)": -0.63, "CCSD(T)": -0.69}, {"member": "e⁻ + Co(CO)2(NO)(NMe3) → Co(CO)2(NO)⁻ + NMe3 (L = NMe3, trimethylamine)", "note": "In ωB97M-V, Co(CO)2(NO)(NMe3) is a mixture of spins (⟨S²⟩ is 1.14, against 0.00 for a pure singlet), and no energy is corrected for that. In ωB97M-V, Co(CO)2(NO)⁻ is a mixture of spins (⟨S²⟩ is 1.39, against 0.75 for a pure doublet), and no energy is corrected for that.", "ωB97M-V": -0.46, "PBE0-D3(BJ)": -0.67, "r²SCAN-D4": -0.76, "B2GP-PLYP-D3(BJ)": -0.42}, {"member": "e⁻ + Co(CO)2(NO)(py) → Co(CO)2(NO)⁻ + pyridine (L = py, pyridine)", "note": "In ωB97M-V, Co(CO)2(NO)(py) is a mixture of spins (⟨S²⟩ is 1.14, against 0.00 for a pure singlet), and no energy is corrected for that. In ωB97M-V, Co(CO)2(NO)⁻ is a mixture of spins (⟨S²⟩ is 1.39, against 0.75 for a pure doublet), and no energy is corrected for that.", "ωB97M-V": -0.49, "PBE0-D3(BJ)": -0.65, "r²SCAN-D4": -0.75, "B2GP-PLYP-D3(BJ)": -0.45}, {"member": "e⁻ + Co(CO)2(NO)(NCMe) → Co(CO)2(NO)⁻ + MeCN (L = NCMe, acetonitrile)", "note": "In ωB97M-V, Co(CO)2(NO)(NCMe) is a mixture of spins (⟨S²⟩ is 1.09, against 0.00 for a pure singlet), and no energy is corrected for that. In ωB97M-V, Co(CO)2(NO)⁻ is a mixture of spins (⟨S²⟩ is 1.39, against 0.75 for a pure doublet), and no energy is corrected for that.", "ωB97M-V": -0.68, "PBE0-D3(BJ)": -0.8, "r²SCAN-D4": -0.88, "B2GP-PLYP-D3(BJ)": -0.58}, {"member": "e⁻ + Co(CO)2(NO)(OH2) → Co(CO)2(NO)⁻ + H2O (L = OH2, aqua)", "note": "In ωB97M-V, Co(CO)2(NO)(OH2) is a mixture of spins (⟨S²⟩ is 1.20, against 0.00 for a pure singlet), and no energy is corrected for that. In ωB97M-V, Co(CO)2(NO)⁻ is a mixture of spins (⟨S²⟩ is 1.39, against 0.75 for a pure doublet), and no energy is corrected for that.", "ωB97M-V": -1.02, "PBE0-D3(BJ)": -1.24, "r²SCAN-D4": -1.44, "B2GP-PLYP-D3(BJ)": -1.11, "CCSD(T)": -1.22}, {"member": "e⁻ + Co(CO)2(NO)(thf) → Co(CO)2(NO)⁻ + THF (L = thf, tetrahydrofuran)", "note": "In ωB97M-V, Co(CO)2(NO)(thf) is a mixture of spins (⟨S²⟩ is 1.19, against 0.00 for a pure singlet), and no energy is corrected for that. In ωB97M-V, Co(CO)2(NO)⁻ is a mixture of spins (⟨S²⟩ is 1.39, against 0.75 for a pure doublet), and no energy is corrected for that.", "ωB97M-V": -0.8, "PBE0-D3(BJ)": -1.03, "r²SCAN-D4": -1.19, "B2GP-PLYP-D3(BJ)": -0.84}, {"member": "e⁻ + Co(CO)2(NO)(SMe2) → Co(CO)2(NO)⁻ + Me2S (L = SMe2, dimethyl sulfide)", "note": "In ωB97M-V, Co(CO)2(NO)(SMe2) is a mixture of spins (⟨S²⟩ is 1.04, against 0.00 for a pure singlet), and no energy is corrected for that. In ωB97M-V, Co(CO)2(NO)⁻ is a mixture of spins (⟨S²⟩ is 1.39, against 0.75 for a pure doublet), and no energy is corrected for that.", "ωB97M-V": -0.5, "PBE0-D3(BJ)": -0.6, "r²SCAN-D4": -0.65, "B2GP-PLYP-D3(BJ)": -0.35}], "agreement": {"margin": 0.05, "all methods": {"on_each_member's_sign": {"agree": 11, "disagree": 1, "too_close_to_tell": 1}, "on_each_pair's_order": {"agree": 61, "disagree": 2, "too_close_to_tell": 15}}, "PBE0-D3(BJ) against ωB97M-V": {"on_each_member's_sign": {"agree": 12, "disagree": 0, "too_close_to_tell": 1}, "on_each_pair's_order": {"agree": 64, "disagree": 0, "too_close_to_tell": 14}, "mean_difference": -0.115, "mean_absolute_difference_as_percent_of_the_mean_size": 20.3, "mean_absolute_difference_in_changes_between_members_as_percent_of_their_mean_size": 26.9}, "r²SCAN-D4 against ωB97M-V": {"on_each_member's_sign": {"agree": 11, "disagree": 0, "too_close_to_tell": 2}, "on_each_pair's_order": {"agree": 61, "disagree": 2, "too_close_to_tell": 15}, "mean_difference": -0.15, "mean_absolute_difference_as_percent_of_the_mean_size": 32.8, "mean_absolute_difference_in_changes_between_members_as_percent_of_their_mean_size": 61.6}, "B2GP-PLYP-D3(BJ) against ωB97M-V": {"on_each_member's_sign": {"agree": 11, "disagree": 1, "too_close_to_tell": 1}, "on_each_pair's_order": {"agree": 64, "disagree": 2, "too_close_to_tell": 12}, "mean_difference": 0.128, "mean_absolute_difference_as_percent_of_the_mean_size": 25.3, "mean_absolute_difference_in_changes_between_members_as_percent_of_their_mean_size": 46.3}, "CCSD(T) against ωB97M-V": {"on_each_member's_sign": {"agree": 3, "disagree": 0}, "on_each_pair's_order": {"agree": 3, "disagree": 0}, "mean_difference": -0.0167, "mean_absolute_difference_as_percent_of_the_mean_size": 20.9, "mean_absolute_difference_in_changes_between_members_as_percent_of_their_mean_size": 75.5}}}]}